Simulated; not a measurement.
{"formula": "LuNiBi", "space_group": "F-43m", "property": "band gap under pressure", "method": {"name": "r²SCAN, from cells of slightly less and more volume with the shape and atoms relaxed, at 0 K", "program": "dft", "known_error": "In our tests of r²SCAN on nine mostly stiff crystals without moments, the gap's dE/d ln V was on average 1.0 eV from the measured one and its dE/dP 7 meV per GPa, though a soft crystal's error per GPa can be many times that."}, "notes": ["The slopes leave out spin–orbit coupling, which can change them.", "The remaining notes are on the crystal's structure and ground state.", "Without spin–orbit coupling, the gap in r²SCAN of a compound of Pb, Bi or Po can be far wider than the real one, as it is in PbTe and Bi₂Te₃."], "caution": "Some of these results are doubtful; see the notes after them.", "values": {"gap_slope_with_pressure_meV_per_GPa": 2.9, "gap_slope_with_log_volume_eV": -0.27, "least_direct_gap_slope_with_log_volume_eV": -8.61, "hydrostatic_bulk_modulus_GPa": 93.3}, "structure": {"cell": {"a": 6.352}, "sites": [["Lu", "4a", 0, 0, 0], ["Ni", "4c", 0.25, 0.25, 0.25], ["Bi", "4b", 0.5, 0.5, 0.5]], "relaxed_in": "r²SCAN", "starting_structure": "a calculated one from the Materials Project"}, "ground_state": {"method": "r²SCAN", "program": "dft", "energy_above_hull_meV_per_atom": 0, "band_gap_eV": 0.21, "band_gap_with_spin_orbit_eV": 0.14, "magnetic_order": "none"}, "notes_on_the_results": {"notes": ["With 1% less and more volume (steps of 0.01 in ln V), and the shape and atoms relaxed, the pressure changes by +0.95 and −0.91 GPa, which is a bulk modulus of 93.3 GPa.", "The r²SCAN gap changes by +3 meV when squeezed and by −3 meV when stretched, so dE/d ln V is −0.27 eV and dE/dP is 2.9 meV per GPa.", "The least direct gap changes by +87 meV when squeezed and by −85 meV when stretched, so its dE/d ln V is −8.61 eV and its dE/dP is 92.2 meV per GPa.", "A slope of under 1 eV in the volume is within the method's error, so even its sign is unsure."]}, "run_times": {"this_property": ["r²SCAN relaxation in a fixed cell, 3 runs (3 atoms, 9×9×9 k-mesh, 1 step): 8 s each on 4 vCPUs (AMD EPYC), summing to 24 s.", "r²SCAN single point with band energies, 2 runs (3 atoms, 7×7×7 k-mesh, bands at 73 k-points): 10 s each on 4 vCPUs (AMD EPYC).", "Together these used 2.9 vCPU-minutes."]}}